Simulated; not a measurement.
{"formula": "CsLaZn2Cl8", "space_group": "R-3", "property": "relaxed structure and formation energy", "method": {"name": "r²SCAN+rVV10", "program": "dft"}, "notes": ["The hull is built from a list of measured and predicted phases of these elements, in the same method. Most of those were relaxed by a learned potential and then loosely by DFT, which in a few left the potential's cell as it was.", "A label such as Cl1 counts that element's sites, in the structure's order.", "The formation energy is relative to bcc Cs, double hcp La, hcp Zn and Cl₂ molecules.", "Our list of phases has no other structure of this formula, so none was compared.", "The gap of a halide in r²SCAN+rVV10 is typically 25 to 35% too narrow, by our tests."], "structure": {"cell": {"a": 6.469, "c": 27.936}, "sites": [["Cs", "3a", 0, 0, 0], ["La", "3b", 0, 0, 0.5], ["Zn", "6c", 0, 0, 0.2563], ["Cl", "6c", 0, 0, 0.3344], ["Cl", "18f", -0.0051, 0.3513, 0.4422]], "relaxed_in": "r²SCAN+rVV10", "before_relaxation": {"source": "a calculated one from the Alexandria database", "space_group": "R-3", "cell": {"a": 6.631, "c": 30.784}, "sites": [["Cs", "3a", 0, 0, 0], ["La", "3b", 0, 0, 0.5], ["Zn", "6c", 0, 0, 0.2486], ["Cl", "6c", 0, 0, 0.3203], ["Cl", "18f", 0.0034, 0.3435, 0.4459]]}}, "values": {"formation_energy_eV_per_atom": -2.037, "energy_above_hull_meV_per_atom": 56, "cohesive_energy_eV_per_atom": 3.61, "band_gap_eV": 4.0, "gap_is_direct": false, "least_direct_gap_eV": 4.01, "density_g_per_cm3": 3.38, "volume_Å3_per_atom": 28.12, "magnetic_order": "none", "dimensions_of_bonding": 3, "is_polar": false, "nearest_neighbours_Å": {"Zn–Cl": 2.18, "La–Cl": 2.8, "Cs–Cl": 3.68}, "neighbours": {"Cs": "12 Cl (6 at 3.68 and 6 at 3.74 Å) [CsCl₁₂ cuboctahedron]", "La": "6 Cl at 2.80 Å [LaCl₆ octahedron]", "Zn": "4 Cl (1 at 2.18 and 3 at 2.30 Å) [ZnCl₄ tetrahedron, angles 106 to 113°]", "Cl1": "1 Zn at 2.18 Å and 3 Cs at 3.74 Å", "Cl2": "1 Zn at 2.30 Å, 1 La at 2.80 Å and 1 Cs at 3.68 Å"}, "lowest_mixture_of_other_formulas": [{"formula": "CsZn2Cl5", "space_group": "P31m", "share_of_atoms": 0.667, "formation_energy_eV_per_atom": -1.703, "structure_is_from": "our own calculations"}, {"formula": "LaCl3", "space_group": "P6_3/m", "share_of_atoms": 0.333, "formation_energy_eV_per_atom": -2.871, "structure_is_from": "the Materials Project"}], "energy_above_that_mixture_meV_per_atom": 56}, "notes_on_the_results": {"notes": ["DFT reaches this structure both by itself and after a learned potential has taken the relaxation's first steps. No distortion of lower symmetry was looked for, except any that an order of spins or orbitals brings, so the crystal may be unstable against one.", "Through its 6 Cl, La shares corners with 6 Zn. Through its 4 Cl, Zn shares corners with 3 La. That count leaves out Cs.", "No moments survive from a start with parallel spins.", "The band gap is indirect, from a point near k = (0.64, −0.32, 0.71) to Γ. The least direct gap lies at a point near k = (0.64, −0.32, 0.71). Here k is in the reciprocal axes of the conventional cell."], "on_the_method": {"known_error": "On compounds with a large volume per atom in our tests, it missed measured formation enthalpies by 0.06 eV per atom and volumes by 1.7% on average. Its competing phases and elements may have used any of our builds. Put on one zero, their energies agreed within 0.13 meV per atom in nine of ten, but about one magnetic run in fifty ended in another state."}}, "run_times": {"relaxation_and_ground_state": ["The learned potential PET-MAD, first guess at the structure, which DFT may not use (12 atoms): 13 s on 4 vCPUs (AMD EPYC).", "r²SCAN+rVV10 single point, 2 runs (12 atoms, 32 k-points, spin-polarised): 15 to 18 s each on 4 vCPUs (Intel Xeon).", "r²SCAN+rVV10 single point (12 atoms, 196 k-points): 4 s on 16 vCPUs (AMD EPYC).", "r²SCAN+rVV10 relaxation, 2 runs (12 atoms, 7 steps): 5 s (32 k-points) and 5 s (25 k-points) on 16 vCPUs (AMD EPYC).", "r²SCAN+rVV10 relaxation (12 atoms, 25 k-points, 2 steps): 9 s on 4 vCPUs (Intel Xeon).", "r²SCAN+rVV10 single point with band energies, 3 runs (12 atoms, 32 k-points): from 8 s (bands at 30 k-points) to 10 s (bands at 51 k-points) on 16 vCPUs (Intel Xeon), summing to 27 s.", "Together these used 15 vCPU-minutes."]}}